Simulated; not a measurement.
{"material": "amorphous SiO₂/largely crystalline HfO₂ with an oxide layer of 50% Tm and 50% Y", "family": "dipole layers between amorphous silica and largely crystalline hafnia", "design": {"dopant": "Y", "codopant": "Tm", "share": 50}, "added_cations_1e14_per_cm2": {"Tm": 3.63, "Y": 3.63}, "method": "Learned potentials made this structure. NEP89 quenched the two films, and PET-MAD relaxed them, and then, with every mass set to 25 u, melted the middle of the stack at 5000 K, held it at 3200 K for 4.5 ps, cooled it to 1400 K in 9 ps and then to 100 K, and relaxed it. r²SCAN in our DFT code at 500 eV (PAW, Γ point, dipole correction) then relaxed it for up to 12 steps, towards 0.12 eV/Å. Atoms tagged 0 stayed where the potentials put them, and those tagged 2 moved as one body. The undoped stacks' and crystalline oxides' values were calculated beforehand in our DFT code, with the same PAW files. A threshold shift is the vacuum step of a blank, which is the same stack with a layer of HfO₂, less this stack's. The learned potential is poor for open 4f shells, so it melted Lu in place of Tm, and only the DFT relaxation tells the two apart. There Tm is trivalent, with its 4f electrons held in the core, so their levels are left out of the gap.", "check_against_measurements": "This method missed its check: for six elements, differences between mean shifts were 0.32 V off, where 0.25 was allowed and predicting no change gives 0.44. That supports a large change's direction, and not its size. The other quantities are unchecked. No measured shift was compared for Tm. Measured with Y alone, in other stacks: −0.14 V for 0.1 nm of its oxide, and −0.22 V for 0.7 nm (Zheng et al., IEEE Transactions on Electron Devices, 2022).", "limits": "There is no silicon channel, gate metal or fixed charge, and the layer was put at the interface by hand. The potentials have no explicit long-range electrostatics. PET-MAD's energies favour large dipoles more than r²SCAN's do, so it probably exaggerates differences between layers. The slab's free faces can set its gap. The melt's height is fixed by an assumed volume for each oxide, which the added thickness mostly repeats.", "note": "This is one small glass. Its step scatters from glass to glass by 0.6 to 1.2 V, depending on the layer, so only the mean of many is a prediction. A state's shares are as our DFT code divides it among the atoms, and another division would give other shares.", "caution": "Some of these results are doubtful; see the notes after them.", "zero_of_the_shifts": "The blank only adds HfO₂ to HfO₂, which should shift nothing, yet its vacuum step lies 0.26 ± 0.05 V from that of the stack with no layer, for an unknown cause. So the zero of these shifts is unsure by about that much, and those from the blank were mostly more negative than the measured ones.", "threshold_shift_of_all_cells_V": {"mean": -0.305, "standard_error": 0.077, "cells": 127, "mean_from_the_stack_with_no_layer": -0.043}, "r2SCAN": {"vacuum_step_hafnia_less_silica_eV": -1.525, "slab_gap_eV": 4.579, "highest_filled_state_shares": {"O": 0.95, "Si": 0.0, "Hf": 0.03, "Tm": 0.0, "Y": 0.01}, "lowest_empty_state_shares": {"O": 0.41, "Si": 0.0, "Hf": 0.59, "Tm": 0.0, "Y": 0.0}, "threshold_shift_V": 0.025, "largest_force_left_eV_per_angstrom": 0.074, "dopants": {"Tm": {"effective_coordination_number": 5.22, "oxygen_bond_angstrom": 2.209, "share_of_its_oxygens_on_Si": 0.5, "share_of_its_oxygens_on_Hf": 0.55}, "Y": {"effective_coordination_number": 5.41, "oxygen_bond_angstrom": 2.226, "share_of_its_oxygens_on_Si": 0.25, "share_of_its_oxygens_on_Hf": 0.7}}, "Si_O_Si_bridges": 43, "oxygens_on_one_Si": 10, "O_O_bonds": 0}, "structure_from_the_learned_potentials": {"cell_angstrom": [10.5, 10.5, 29.0], "elements": "O Si O O O O Si O O O Si O O O Si O O Si O Si O Si O O O Si O Si Si O Si Si O O O O Si O O O O O Si O O O O O Si Si Si Si O O O O O O O O Si O O Si Si Si O O Si O Si O O Hf O Hf Hf Hf Hf O Hf O Hf Hf O O Hf O Hf O Hf O Hf O O Hf O O O Hf O Hf O O O O O O O O O O Hf O O O O O O O O O O O Hf Hf Hf O Hf O O Hf O O O O Hf O Hf O Hf O O O Tm Y Y O O O Y O O O Y O Tm Tm O O O Tm O O", "tags": "01010000100110100100010101110100001000111101111011010101101111101001001111221122122112121211222211111221222112212122211112221221111212111222212111111111111111111111", "positions_angstrom": [[2.121, 7.28, 5.119], [6.271, 8.605, 9.849], [10.264, 1.556, 7.854], [3.247, 1.354, 14.733], [2.691, 8.242, 7.608], [8.355, 8.876, 6.673], [4.831, 10.38, 6.002], [0.05, 10.174, 5.893], [7.089, 9.62, 12.928], [6.27, 8.581, 8.241], [0.687, 0.964, 6.63], [1.041, 10.44, 11.056], [1.359, 2.362, 9.807], [10.127, 7.461, 5.49], [8.368, 8.984, 13.706], [0.096, 8.623, 7.906], [5.405, 4.219, 6.269], [4.751, 6.015, 9.939], [1.073, 3.748, 7.459], [0.381, 2.865, 8.613], [3.674, 9.359, 5.424], [7.951, 2.844, 12.798], [3.021, 3.514, 5.596], [6.103, 10.061, 10.568], [0.8, 4.905, 5.135], [4.399, 5.135, 15.092], [5.042, 5.68, 13.711], [3.427, 0.857, 13.194], [0.868, 6.426, 5.703], [3.185, 5.74, 10.192], [1.425, 3.586, 5.883], [3.498, 0.993, 8.225], [4.831, 1.484, 5.528], [4.603, 10.494, 7.595], [4.981, 0.707, 12.734], [6.742, 6.724, 6.512], [9.913, 8.779, 6.443], [4.023, 2.496, 7.827], [3.301, 0.714, 9.784], [0.877, 4.884, 11.067], [9.159, 7.995, 12.549], [6.775, 3.938, 12.897], [6.857, 8.356, 6.755], [7.679, 7.976, 10.36], [7.76, 8.401, 15.068], [9.743, 3.746, 9.377], [5.49, 5.12, 11.057], [1.055, 6.288, 7.321], [1.793, 6.207, 10.873], [6.077, 5.319, 12.536], [1.317, 7.613, 8.211], [8.256, 7.056, 11.547], [0.813, 2.128, 5.48], [8.981, 5.804, 10.869], [2.126, 0.716, 7.373], [2.652, 1.769, 12.086], [4.852, 3.67, 15.625], [6.137, 9.443, 5.759], [7.369, 1.532, 12.029], [1.229, 7.307, 9.795], [2.002, 1.159, 10.701], [9.234, 3.392, 11.954], [1.803, 6.978, 12.303], [5.452, 5.758, 6.882], [6.363, 0.247, 12.036], [3.242, 7.932, 6.091], [4.287, 6.706, 6.275], [5.06, 7.585, 10.247], [4.372, 2.923, 6.284], [5.309, 5.519, 8.489], [9.834, 4.428, 10.85], [7.091, 6.565, 12.541], [2.621, 1.678, 17.973], [7.883, 5.714, 18.458], [2.589, 3.378, 21.86], [4.339, 4.792, 22.346], [4.347, 5.755, 18.439], [9.606, 3.246, 19.809], [4.339, 10.039, 22.359], [6.093, 5.904, 22.066], [6.158, 8.309, 19.805], [9.588, 3.374, 21.864], [0.839, 4.789, 22.346], [2.615, 8.259, 19.784], [2.619, 6.834, 18.25], [2.589, 0.652, 22.063], [9.579, 8.372, 19.752], [4.338, 8.665, 23.831], [0.985, 0.31, 18.397], [7.835, 3.416, 23.819], [1.362, 6.269, 14.387], [7.865, 4.535, 20.172], [9.59, 2.123, 23.448], [2.588, 8.626, 21.876], [4.335, 3.42, 23.817], [0.84, 10.037, 22.359], [7.95, 2.007, 19.788], [9.533, 6.935, 18.189], [2.691, 4.31, 18.043], [0.827, 5.818, 18.366], [6.18, 6.923, 18.142], [7.841, 4.79, 22.349], [0.838, 6.224, 23.877], [7.805, 9.772, 20.252], [4.34, 0.981, 23.876], [6.086, 3.379, 21.862], [6.086, 8.627, 21.876], [0.885, 4.507, 20.14], [7.862, 7.224, 20.019], [0.84, 0.979, 23.878], [0.842, 3.418, 23.817], [2.832, 4.876, 14.737], [2.589, 7.37, 23.455], [4.286, 4.49, 20.155], [7.844, 6.223, 23.88], [9.589, 0.646, 22.068], [6.091, 0.652, 22.066], [0.807, 7.241, 19.926], [9.647, 4.354, 18.152], [1.316, 8.192, 14.685], [0.888, 9.742, 20.218], [9.59, 5.902, 22.062], [9.587, 8.623, 21.875], [4.339, 6.225, 23.875], [5.986, 3.012, 19.777], [7.838, 10.037, 22.361], [6.089, 2.127, 23.447], [7.676, 5.018, 16.489], [2.608, 3.063, 19.653], [6.41, 9.493, 18.096], [9.577, 9.922, 18.33], [2.59, 2.128, 23.445], [4.396, 9.657, 20.162], [2.588, 5.904, 22.061], [2.492, 9.494, 18.18], [6.069, 1.708, 18.052], [7.79, 0.47, 18.473], [7.839, 0.978, 23.881], [9.591, 7.37, 23.455], [0.839, 8.665, 23.831], [6.091, 7.373, 23.457], [4.418, 7.152, 19.939], [7.834, 8.664, 23.833], [8.393, 1.592, 16.908], [2.547, 9.702, 15.504], [2.504, 2.95, 16.054], [9.759, 1.13, 15.311], [6.011, 4.315, 18.258], [0.471, 2.883, 15.499], [4.614, 6.265, 16.24], [4.39, 0.269, 18.253], [0.921, 0.256, 16.385], [10.188, 5.569, 13.847], [8.309, 2.65, 14.379], [9.589, 4.536, 15.576], [9.627, 10.018, 13.821], [6.016, 8.095, 16.277], [6.72, 3.121, 16.463], [4.487, 9.487, 16.262], [2.702, 9.902, 13.304], [4.292, 1.956, 19.945], [0.859, 9.029, 12.591], [0.663, 1.982, 19.558], [0.79, 5.753, 16.324]]}, "structure_after_r2SCAN": {"cell_angstrom": [10.5, 10.5, 29.0], "elements": "O Si O O O O Si O O O Si O O O Si O O Si O Si O Si O O O Si O Si Si O Si Si O O O O Si O O O O O Si O O O O O Si Si Si Si O O O O O O O O Si O O Si Si Si O O Si O Si O O Hf O Hf Hf Hf Hf O Hf O Hf Hf O O Hf O Hf O Hf O Hf O O Hf O O O Hf O Hf O O O O O O O O O O Hf O O O O O O O O O O O Hf Hf Hf O Hf O O Hf O O O O Hf O Hf O Hf O O O Tm Y Y O O O Y O O O Y O Tm Tm O O O Tm O O", "tags": "01010000100110100100010101110100001000111101111011010101101111101001001111221122122112121211222211111221222112212122211112221221111212111222212111111111111111111111", "positions_angstrom": [[2.121, 7.28, 5.119], [6.333, 8.588, 9.834], [10.264, 1.556, 7.854], [3.476, 1.221, 14.641], [2.691, 8.242, 7.608], [8.355, 8.876, 6.673], [4.831, 10.38, 6.002], [0.05, 10.174, 5.893], [7.279, 9.621, 12.86], [6.27, 8.581, 8.241], [0.687, 0.964, 6.63], [1.078, 10.494, 11.055], [1.383, 2.386, 9.801], [10.127, 7.461, 5.49], [8.587, 8.955, 13.565], [0.096, 8.623, 7.906], [5.405, 4.219, 6.269], [4.813, 6.013, 9.937], [1.073, 3.748, 7.459], [0.381, 2.865, 8.613], [3.674, 9.359, 5.424], [8.098, 2.81, 12.726], [3.021, 3.514, 5.596], [6.217, 10.055, 10.519], [0.8, 4.905, 5.135], [4.62, 5.02, 14.98], [5.27, 5.696, 13.666], [3.61, 0.808, 13.076], [0.868, 6.426, 5.703], [3.246, 5.719, 10.089], [1.425, 3.586, 5.883], [3.498, 0.993, 8.225], [4.831, 1.484, 5.528], [4.603, 10.494, 7.595], [5.173, 0.743, 12.642], [6.742, 6.724, 6.512], [9.913, 8.779, 6.443], [4.023, 2.496, 7.827], [3.325, 0.71, 9.78], [0.965, 4.86, 10.973], [9.324, 7.968, 12.393], [6.923, 3.901, 12.811], [6.857, 8.356, 6.755], [7.768, 7.962, 10.259], [8.046, 8.328, 14.928], [9.73, 3.727, 9.348], [5.551, 5.088, 11.028], [1.055, 6.288, 7.321], [1.884, 6.172, 10.804], [6.239, 5.291, 12.456], [1.317, 7.613, 8.211], [8.386, 7.049, 11.42], [0.813, 2.128, 5.48], [9.091, 5.803, 10.734], [2.126, 0.716, 7.373], [2.767, 1.772, 12.065], [5.105, 3.552, 15.463], [6.137, 9.443, 5.759], [7.56, 1.513, 11.914], [1.266, 7.321, 9.805], [2.048, 1.196, 10.696], [9.385, 3.412, 11.942], [2.015, 6.904, 12.232], [5.452, 5.758, 6.882], [6.543, 0.244, 11.96], [3.242, 7.932, 6.091], [4.287, 6.706, 6.275], [5.139, 7.572, 10.289], [4.372, 2.923, 6.284], [5.309, 5.519, 8.489], [9.921, 4.425, 10.796], [7.251, 6.535, 12.431], [2.943, 1.505, 17.792], [8.194, 5.535, 18.295], [2.931, 3.154, 21.661], [4.681, 4.569, 22.147], [4.67, 5.571, 18.289], [9.927, 3.052, 19.61], [4.681, 9.816, 22.161], [6.435, 5.681, 21.867], [6.478, 8.125, 19.608], [9.93, 3.151, 21.665], [1.181, 4.566, 22.147], [2.938, 8.089, 19.58], [2.934, 6.648, 18.111], [2.931, 0.429, 21.865], [9.895, 8.182, 19.553], [4.68, 8.442, 23.632], [1.299, 0.136, 18.209], [8.177, 3.193, 23.62], [1.607, 6.208, 14.28], [8.2, 4.332, 19.987], [9.932, 1.9, 23.249], [2.93, 8.403, 21.677], [4.678, 3.197, 23.618], [1.182, 9.814, 22.161], [8.285, 1.804, 19.594], [9.845, 6.758, 18.011], [3.005, 4.135, 17.878], [1.145, 5.64, 18.226], [6.495, 6.742, 17.977], [8.183, 4.566, 22.15], [1.181, 6.001, 23.678], [8.126, 9.578, 20.05], [4.682, 0.758, 23.677], [6.428, 3.156, 21.663], [6.429, 8.404, 21.677], [1.206, 4.307, 19.957], [8.182, 7.029, 19.842], [1.182, 0.756, 23.679], [1.184, 3.195, 23.618], [3.068, 4.768, 14.588], [2.931, 7.148, 23.256], [4.617, 4.276, 19.973], [8.187, 6.0, 23.681], [9.931, 0.423, 21.87], [6.433, 0.429, 21.867], [1.121, 7.061, 19.755], [9.956, 4.18, 17.958], [1.547, 8.129, 14.559], [1.24, 9.553, 20.019], [9.932, 5.679, 21.863], [9.929, 8.4, 21.676], [4.681, 6.002, 23.676], [6.319, 2.806, 19.582], [8.18, 9.814, 22.163], [6.432, 1.904, 23.248], [7.947, 4.891, 16.313], [2.941, 2.862, 19.466], [6.732, 9.308, 17.888], [9.902, 9.737, 18.148], [2.932, 1.905, 23.246], [4.721, 9.464, 19.948], [2.93, 5.681, 21.862], [2.8, 9.318, 17.938], [6.399, 1.522, 17.849], [8.119, 0.282, 18.269], [8.182, 0.755, 23.682], [9.933, 7.147, 23.256], [1.181, 8.442, 23.632], [6.433, 7.15, 23.258], [4.745, 6.962, 19.775], [8.177, 8.441, 23.634], [8.744, 1.462, 16.761], [2.831, 9.598, 15.37], [2.749, 2.843, 15.905], [10.054, 1.067, 15.122], [6.342, 4.13, 18.087], [0.747, 2.811, 15.24], [4.843, 6.112, 16.155], [4.714, 0.098, 18.047], [1.182, 0.181, 16.213], [10.417, 5.574, 13.742], [8.45, 2.57, 14.302], [9.871, 4.456, 15.434], [9.858, 9.963, 13.66], [6.298, 7.927, 16.102], [7.01, 2.962, 16.247], [4.814, 9.358, 16.056], [2.926, 9.834, 13.13], [4.626, 1.753, 19.747], [1.051, 8.954, 12.468], [0.982, 1.798, 19.364], [1.099, 5.617, 16.192]]}, "notes_on_the_results": {"known_limit": "Where our DFT code holds a lanthanide's 4f shell in the core, it uses pslibrary's PAW files with an added f projector. That projector was set by agreement with VASP, so a repeat in VASP isn't wholly independent. "}, "run_times": ["melt and quench of 2 cells with the learned potential PET-MAD, 64 runs (164 atoms): 2,358 to 5,002 s each on 4 vCPUs (AMD EPYC, Intel Xeon).", "r²SCAN relaxation in our DFT code, 128 runs (164 atoms): 153 to 1,364 s each on 16 vCPUs (AMD EPYC, Intel Xeon).", "HSE06 single point in our DFT code, 4 runs (164 atoms): 832 to 1,126 s each on 16 vCPUs (AMD EPYC, Intel Xeon)."]}